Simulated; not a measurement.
{"material": "amorphous Zr₀.₈La₀.₂O₁.₉ on 4H-SiC", "family": "amorphous insulators on GaN and silicon carbide", "design": {"channel": "4H-SiC", "host": "Zr", "guest": "La", "share": 0.2, "nitrogen": 0}, "what": "one cell of amorphous Zr₀.₈La₀.₂O₁.₉", "formula": "La6Zr24O57", "method": "Quenched from the melt with the learned potential PET-MAD, which also gave the vibrations, and relaxed with its cell in r²SCAN (our DFT code). The gap with vibrations is from one snapshot, so its difference from the gap at rest is noisy. A gap is at Γ. It passes over one filled level for every 20 anions, and up to as many empty ones that are spread over fewer than ten atoms. The optical permittivity is from r²SCAN in VASP.", "check_against_measurements": {"summary": "Barriers for holes were compared with 18 photoemission values from three groups, mostly of simple oxides on GaN. A change of insulator within one group's values was 0.63 eV off, against 1.03 eV for predicting no change, but among the metal oxides alone it was hardly better than predicting no change. Barriers for electrons failed the same check (1.6 eV off, no better than no change), and oxynitrides, the interface's own dipole and the other properties are unchecked.", "properties": {"barrier for holes": {"bar": "missed, with an error in a change of 0.63 eV, where 0.5 was allowed and predicting no change gives 1.03", "least_change_taken_as_resolved": "0.65 eV"}}, "failed": {"barrier for electrons": "an error in a change of 1.63 eV, against a bar of 0.50 and 1.60 for predicting no change"}}, "known_limit": "Against 12 measured cases on GaN and SiC, ten of this method's conduction edges were within about 0.8 eV, as often high as low. MgO's was about 3 eV too low, and that of an oxide of Al and Ti 1.5 eV too high. So a change in the barrier for electrons between insulators was no better than predicting none.", "caveats": ["By our own rule, a cell is partly crystallised if its cations' strongest Bragg peak is over half a perfect crystal's. Glassy ones have 0.15 to 0.4 of it, and some lie between.", "The hybrid's gaps of these glasses can miss those of real films by about 2 eV either way. Silica's is 9.9 eV against a measured 8.9 (Afanas'ev and Stesmans, 2000), and MgO's barriers on GaN are 2.3 eV for holes and 0.1 for electrons, against a measured 1.2 and 2.8 (Supardan and colleagues, 2019)."], "quench_ps": 13.8, "partly_crystallised": true, "density_g_cm3": 5.439, "optical_permittivity_zz": 4.392, "gap_ev": {"r2scan": 4.375, "hse06": 5.438, "dielectric_dependent_pbe0": 5.995, "dielectric_dependent_pbe0_with_vibrations": 5.848}, "cations": {"La": {"anions_around": 7.833, "median_bond_angstrom": 2.526}, "Zr": {"anions_around": 6.167, "median_bond_angstrom": 2.108}}, "largest_force_left_ev_angstrom": 0.047, "structure_from_learned_potential": {"lattice_angstrom": [[10.62, 0.0, 0.0], [0.0, 10.62, 0.0], [0.0, 0.0, 10.62]], "sites_fractional": [["O", 0.3697, 0.6231, 0.8397], ["O", 0.053, 0.5569, 0.6658], ["O", 0.2493, 0.4102, 0.9278], ["Zr", 0.9948, 0.955, 0.4438], ["O", 0.5209, 0.7905, 0.5208], ["Zr", 0.0717, 0.2805, 0.2741], ["O", 0.3654, 0.8147, 0.0174], ["O", 0.2794, 0.3834, 0.6536], ["O", 0.0242, 0.4558, 0.186], ["Zr", 0.7979, 0.7918, 0.6991], ["O", 0.795, 0.4768, 0.0235], ["O", 0.7252, 0.9505, 0.6131], ["O", 0.7593, 0.2169, 0.5755], ["Zr", 0.6588, 0.5083, 0.6928], ["O", 0.8067, 0.4139, 0.7489], ["Zr", 0.9899, 0.7842, 0.9307], ["O", 0.8827, 0.6693, 0.8255], ["O", 0.0909, 0.9519, 0.9888], ["Zr", 0.302, 0.4885, 0.5002], ["Zr", 0.6176, 0.9583, 0.454], ["O", 0.7497, 0.6384, 0.5795], ["O", 0.1668, 0.8849, 0.4918], ["O", 0.4435, 0.5423, 0.0903], ["O", 0.6479, 0.3291, 0.2081], ["O", 0.3436, 0.3182, 0.1811], ["Zr", 0.5807, 0.2647, 0.5087], ["O", 0.6677, 0.4403, 0.4901], ["La", 0.1687, 0.1857, 0.5933], ["O", 0.1073, 0.6338, 0.9596], ["O", 0.696, 0.7975, 0.3589], ["O", 0.9429, 0.801, 0.571], ["Zr", 0.4799, 0.1109, 0.7574], ["O", 0.4386, 0.5868, 0.3701], ["Zr", 0.3977, 0.4274, 0.7987], ["O", 0.6457, 0.8338, 0.1001], ["O", 0.8864, 0.2975, 0.3367], ["O", 0.2725, 0.1097, 0.7983], ["O", 0.6518, 0.5642, 0.2378], ["Zr", 0.8165, 0.4427, 0.2079], ["O", 0.8949, 0.7255, 0.0904], ["O", 0.8969, 0.1903, 0.8673], ["Zr", 0.0459, 0.6327, 0.2683], ["Zr", 0.97, 0.1038, 0.0127], ["Zr", 0.6326, 0.6318, 0.4217], ["O", 0.5273, 0.3028, 0.6876], ["O", 0.9859, 0.0513, 0.608], ["O", 0.4935, 0.0821, 0.5712], ["La", 0.3188, 0.7877, 0.3719], ["Zr", 0.2637, 0.9415, 0.894], ["O", 0.4521, 0.2604, 0.9055], ["Zr", 0.8318, 0.1043, 0.7037], ["Zr", 0.1119, 0.7266, 0.621], ["La", 0.9106, 0.4231, 0.5352], ["O", 0.2186, 0.6822, 0.1942], ["O", 0.6184, 0.0995, 0.1064], ["Zr", 0.2981, 0.2452, 0.0223], ["O", 0.8772, 0.9186, 0.8283], ["La", 0.6465, 0.6381, 0.0011], ["Zr", 0.4858, 0.434, 0.2431], ["O", 0.078, 0.1119, 0.3646], ["Zr", 0.8125, 0.8437, 0.2135], ["La", 0.0045, 0.4536, 0.8527], ["Zr", 0.2894, 0.6339, 0.0204], ["Zr", 0.447, 0.7365, 0.6994], ["O", 0.1566, 0.3594, 0.4219], ["O", 0.0223, 0.2982, 0.6714], ["O", 0.9869, 0.8176, 0.3012], ["Zr", 0.7522, 0.1488, 0.2373], ["O", 0.2988, 0.6837, 0.5835], ["Zr", 0.499, 0.9549, 0.1155], ["O", 0.1515, 0.8183, 0.787], ["O", 0.1449, 0.6132, 0.4265], ["O", 0.6109, 0.1351, 0.3697], ["O", 0.8076, 0.0003, 0.3597], ["La", 0.6863, 0.2843, 0.947], ["O", 0.4716, 0.9315, 0.2962], ["O", 0.8734, 0.571, 0.3437], ["O", 0.5807, 0.472, 0.8665], ["O", 0.6554, 0.1051, 0.8153], ["O", 0.6263, 0.7058, 0.7736], ["O", 0.4753, 0.5407, 0.6318], ["O", 0.8558, 0.0066, 0.1256], ["O", 0.863, 0.2464, 0.1083], ["O", 0.427, 0.3552, 0.4212], ["O", 0.4274, 0.9136, 0.7792], ["O", 0.1154, 0.2052, 0.0877], ["O", 0.3535, 0.0566, 0.0322]]}, "structure_after_r2scan": {"lattice_angstrom": [[10.31, -0.136, 0.004], [-0.136, 10.734, -0.009], [0.004, -0.009, 10.856]], "sites_fractional": [["O", 0.3668, 0.6203, 0.8471], ["O", 0.0507, 0.5514, 0.6618], ["O", 0.2385, 0.3983, 0.9261], ["Zr", 0.9989, 0.9494, 0.4386], ["O", 0.5028, 0.8219, 0.5412], ["Zr", 0.0939, 0.2767, 0.2787], ["O", 0.3551, 0.8199, 0.0155], ["O", 0.2729, 0.3813, 0.6606], ["O", 0.0338, 0.4559, 0.199], ["Zr", 0.7941, 0.8078, 0.6956], ["O", 0.8133, 0.4769, 0.0164], ["O", 0.7333, 0.9627, 0.607], ["O", 0.766, 0.2213, 0.5683], ["Zr", 0.6641, 0.5202, 0.6906], ["O", 0.8063, 0.4123, 0.7431], ["Zr", 0.9844, 0.7846, 0.9263], ["O", 0.877, 0.6743, 0.8176], ["O", 0.0835, 0.9538, 0.9821], ["Zr", 0.3075, 0.4851, 0.513], ["Zr", 0.6155, 0.9622, 0.458], ["O", 0.7474, 0.6512, 0.5767], ["O", 0.1699, 0.8731, 0.4851], ["O", 0.4364, 0.5357, 0.0916], ["O", 0.6431, 0.329, 0.2206], ["O", 0.3197, 0.3214, 0.1951], ["Zr", 0.5789, 0.265, 0.5126], ["O", 0.6728, 0.4412, 0.5024], ["La", 0.1821, 0.1772, 0.5867], ["O", 0.1014, 0.6357, 0.9664], ["O", 0.6808, 0.7958, 0.3603], ["O", 0.9419, 0.802, 0.568], ["Zr", 0.4832, 0.1118, 0.7556], ["O", 0.4625, 0.5814, 0.3752], ["Zr", 0.3971, 0.4265, 0.8035], ["O", 0.63, 0.8321, 0.1054], ["O", 0.8958, 0.2859, 0.3237], ["O", 0.2725, 0.1053, 0.7877], ["O", 0.663, 0.5594, 0.2171], ["Zr", 0.8246, 0.4323, 0.1949], ["O", 0.8753, 0.739, 0.0777], ["O", 0.9078, 0.1994, 0.8693], ["Zr", 0.0535, 0.6315, 0.2765], ["Zr", 0.9638, 0.1039, 0.0117], ["Zr", 0.6751, 0.615, 0.4036], ["O", 0.5223, 0.3004, 0.6898], ["O", 0.997, 0.0416, 0.6], ["O", 0.4876, 0.0881, 0.5737], ["La", 0.3378, 0.7774, 0.3821], ["Zr", 0.2599, 0.9459, 0.8897], ["O", 0.4515, 0.2624, 0.9099], ["Zr", 0.8539, 0.1239, 0.6964], ["Zr", 0.1085, 0.7235, 0.6196], ["La", 0.9168, 0.4057, 0.5303], ["O", 0.2235, 0.6843, 0.2004], ["O", 0.6076, 0.1003, 0.1103], ["Zr", 0.296, 0.2493, 0.0292], ["O", 0.8779, 0.9237, 0.8248], ["La", 0.6577, 0.6402, 0.9986], ["Zr", 0.4822, 0.4364, 0.245], ["O", 0.094, 0.1092, 0.3666], ["Zr", 0.8005, 0.8486, 0.212], ["La", 0.0047, 0.4545, 0.8496], ["Zr", 0.2884, 0.6402, 0.0233], ["Zr", 0.4431, 0.742, 0.7056], ["O", 0.1566, 0.3561, 0.435], ["O", 0.0093, 0.2701, 0.6656], ["O", 0.9748, 0.807, 0.3009], ["Zr", 0.7462, 0.15, 0.2379], ["O", 0.2985, 0.6759, 0.5889], ["Zr", 0.4855, 0.9561, 0.118], ["O", 0.1521, 0.8134, 0.7837], ["O", 0.1481, 0.6055, 0.4294], ["O", 0.6099, 0.1374, 0.3762], ["O", 0.8069, 0.9983, 0.3549], ["La", 0.6899, 0.2887, 0.9348], ["O", 0.4642, 0.9381, 0.2963], ["O", 0.8643, 0.5606, 0.3472], ["O", 0.586, 0.4773, 0.8644], ["O", 0.6667, 0.1135, 0.8052], ["O", 0.6261, 0.7132, 0.7717], ["O", 0.472, 0.5377, 0.6432], ["O", 0.8499, 0.0104, 0.1285], ["O", 0.8462, 0.2477, 0.0986], ["O", 0.4259, 0.3538, 0.4264], ["O", 0.4322, 0.9158, 0.7881], ["O", 0.1103, 0.2015, 0.0925], ["O", 0.3424, 0.0613, 0.0288]]}, "run_times": ["r²SCAN and HSE06 on the channel's crystal in our DFT code (8 atoms): 8 s on 16 vCPUs (Intel Xeon).", "melt, quench and vibrations of the glass with PET-MAD, 6 runs (87 atoms): 1,608 to 2,473 s each on 4 vCPUs (AMD EPYC).", "r²SCAN relaxation of the glass in our DFT code, 6 runs (87 atoms): 138 to 310 s each on 16 vCPUs (AMD EPYC, Intel Xeon).", "levels of the glass in our DFT code, once with HSE06 and twice with dielectric-dependent PBE0, 6 runs (87 atoms): 218 to 367 s each on 16 vCPUs (AMD EPYC, Intel Xeon).", "melt and quench of the insulator on the channel with PET-MAD, 10 runs (267 atoms): 582 to 2,076 s each on 16 vCPUs (AMD EPYC, Intel Xeon).", "r²SCAN relaxation of the stack in our DFT code, 10 runs (363 atoms): 183 to 547 s each on 16 vCPUs (Intel Xeon)."]}